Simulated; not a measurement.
{"formula": "UHSe", "space_group": "P-6m2", "property": "magnetic ground state among collinear orders", "method": {"name": "r²SCAN", "program": "dft", "known_error": "On compounds of Ce, Yb and the actinides in our tests, it told rightly whether a magnet has a net moment or is an antiferromagnet in 29 of 41, and gave moments to 30 of 43 that have no magnetic order. Its competing phases and elements may have used any of our builds. Put on one zero, their energies agreed within 0.13 meV per atom in nine of ten, but about one magnetic run in fifty ended in another state."}, "notes": ["The moments are spins alone, and a site's is that within a sphere whose radius is about 0.4 of its atom's shortest bond.", "The values with spin–orbit coupling rest on a further run, with no atom moved and the spins started along c. All the others leave it out. A small change in an actinide's spin doesn't show that the coupling matters little.", "The polarisation is averaged over about 0.1 eV.", "A partly filled 5f shell has several states in r²SCAN, and a calculation can end in one that is up to 0.1 eV per atom above the lowest, with another gap and another ranking of the magnetic orders. In our tests, r²SCAN's volumes for metals with moments on uranium ran from 4% too small to 7% too large.", "The moments on uranium are the spins alone, without the orbital moment, which opposes the spin and is usually as large or larger. The real moments on uranium, and their order, may be quite different, and in many such metals they vanish.", "The fillings of the 5f orbitals in these states weren't compared, so some of the difference between them may not be a coupling of the spins.", "r²SCAN can give a metal moments that are too large, or that the real one lacks, and can choose the wrong order."], "caution": "Some of these results are doubtful; see the notes after them.", "structure": {"cell": {"a": 3.982, "c": 3.974}, "sites": [["U", "1a", 0, 0, 0], ["H", "1c", "1/3", "2/3", 0], ["Se", "1f", "2/3", "1/3", 0.5]], "relaxed_in": "r²SCAN", "starting_structure": "a calculated one from the Open Quantum Materials Database"}, "values": {"magnetic_order": "ferromagnetic", "kind_of_order_is_decided_in_this_method": false, "net_moment_μB_per_formula_unit": 3.0, "magnetisation_T": 0.64, "site_moments_μB": {"U": 2.26, "Se": -0.04}, "spin_polarisation_at_fermi_level_percent": 92, "with_spin_orbit": {"sizes_of_spin_moments_μB": {"U": 2.12}, "net_spin_moment_μB_per_formula_unit": 2.86}, "without_it_on_the_same_k_points": {"sizes_of_spin_moments_μB": {"U": 2.26}, "net_spin_moment_μB_per_formula_unit": 3.0}, "list_of_orders_from_another_structure_or_filling": [{"order": "spins opposed in half of the U–U pairs at 3.95 Å, 2/3 at 5.59 Å and 1/3 at 6.84 Å", "energy_meV_per_magnetic_atom": -196}, {"order": "spins opposed in half of the U–U pairs at 3.95 Å, 2/3 at 5.59 Å and 2/3 at 6.84 Å", "energy_meV_per_magnetic_atom": -187}, {"order": "spins opposed in 3/4 of the U–U pairs at 3.95 Å, 1/3 at 5.59 Å and 2/3 at 6.84 Å", "energy_meV_per_magnetic_atom": -174}, {"order": "spins opposed in 3/4 of the U–U pairs at 3.95 Å, 1/3 at 5.59 Å and 1/3 at 6.84 Å", "energy_meV_per_magnetic_atom": -163}, {"order": "parallel spins", "energy_meV_per_magnetic_atom": 0}]}, "ground_state": {"method": "r²SCAN", "program": "dft", "energy_above_hull_meV_per_atom": 0}, "notes_on_the_results": {"notes": ["Opposed spins lay about as low or lower in the rougher runs, and that order may not have been relaxed in the structure by which parallel spins then gained, so the kind of order isn't decided.", "By their coarse meshes of k-points, the list's energies can be several meV off.", "This is the lowest state found from seven collinear starts. The list's distances and energies, per U, are from rougher runs with fewer k-points, on the structure to which parallel spins first relaxed. With the two compared states relaxed and with the full k-points, the best other state lies 26 meV per U higher. The list leaves out further states, from +76 up.", "Parallel spins gain 233 meV per U by a distortion that changes the crystal's symmetry, to which an opposed order led, and the comparison allows for that. Much of that gain may come from another filling of the f orbitals, and not from the atoms' moves.", "A distortion to a lower symmetry strains the crystal by up to 0.2%, which is averaged out in the structure that is given.", "The list is from before parallel spins gained 233 meV per U, so its differences hold much of that gain, and aren't couplings of the spins.", "It isn't a half-metal: the minority spin has a gap of 2.67 eV, but the Fermi level lies 0.18 eV above it. DFT can miss strong correlation in the 5f bands of uranium, so the real states at the Fermi level may be quite different."]}}